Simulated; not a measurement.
{"formula": "RbFeP2O7", "space_group": "P2_1/c", "property": "magnetic ground state among collinear orders", "method": {"name": "r²SCAN+U (U = 2.5 eV on Fe)", "program": "dft", "known_error": "On oxides and halides with a U in our tests, it told rightly whether a magnet has a net moment or is an antiferromagnet in 158 of 184, missed measured ordered moments by 0.3 μB on average, and gave an order to 10 of 11 that really have none. Its competing phases and elements may have used one too. Put on one zero, their energies agreed within 0.13 meV per atom in nine of ten, but about one magnetic run in fifty ended in another state."}, "notes": ["The moments are spins alone, and a site's is that within a sphere whose radius is about 0.4 of its atom's shortest bond.", "A label such as O1 counts that element's sites, in the structure's order.", "In our tests on oxides, the gap in r²SCAN with a U missed measured ones by 0.5 eV on average, and was about as often too wide as too narrow."], "caution": "Some of these results are doubtful; see the notes after them.", "values": {"magnetic_order": "antiferromagnetic", "kind_of_order_is_decided_in_this_method": true, "net_moment_μB_per_formula_unit": 0.0, "site_moments_μB": {"Fe": [4.07, -4.07], "O1": [0.06, -0.06], "O2": [0.06, -0.06], "O3": [0.07, -0.07], "O4": [0.06, -0.06], "O6": [0.06, -0.06], "O7": [0.06, -0.06]}, "list_of_orders": [{"order": "the ground state's order (spins opposed in all of the Fe–Fe pairs at 5.14 Å and none at 5.20 Å)", "energy_meV_per_magnetic_atom": -12.9}, {"order": "spins opposed in none of the Fe–Fe pairs at 5.14 Å and all at 5.20 Å", "energy_meV_per_magnetic_atom": -12.8}, {"order": "spins opposed in all of the Fe–Fe pairs at 5.14 Å and half at 5.20 Å", "energy_meV_per_magnetic_atom": -11.8}, {"order": "spins opposed in none of the Fe–Fe pairs at 5.14 Å and half at 5.20 Å", "energy_meV_per_magnetic_atom": -8.8}, {"order": "parallel spins", "energy_meV_per_magnetic_atom": 0}]}, "structure": {"cell": {"a": 7.509, "b": 10.04, "c": 8.317, "beta": 105.71}, "sites": [["Rb", "4e", 0.185, 0.1862, 0.0498], ["Fe", "4e", 0.2373, 0.5996, 0.2595], ["P", "4e", 0.1326, 0.5952, 0.8318], ["P", "4e", 0.4347, 0.6333, 0.6871], ["O", "4e", 0.0036, 0.5039, 0.2731], ["O", "4e", 0.0859, 0.7347, 0.7607], ["O", "4e", 0.149, 0.5869, 0.0152], ["O", "4e", 0.3208, 0.6044, 0.5109], ["O", "4e", 0.3319, 0.5556, 0.8075], ["O", "4e", 0.371, 0.0761, 0.77], ["O", "4e", 0.444, 0.7201, 0.2369]], "relaxed_in": "r²SCAN+U (U = 2.5 eV on Fe)", "starting_structure": "a measured one from the Crystallography Open Database"}, "ground_state": {"method": "r²SCAN+U", "program": "dft", "energy_above_hull_meV_per_atom": 0}, "notes_on_the_results": {"notes": ["By their coarse meshes of k-points, the list's energies can be several meV off.", "Spins are opposed in all of the Fe–Fe pairs at 5.14 Å and in none at 5.20 Å. The spins form alternating (1 0 −1) layers, 3.1 Å apart.", "This is the lowest state found from 14 collinear starts. The list's distances and energies, per Fe, are from rougher runs with fewer k-points, on the structure relaxed from parallel spins. With the full k-points, and relaxed only where that promised a gain, this state lies 12.9 meV per Fe below parallel spins. Relaxing this order promised next to no gain, so its structure is the one to which the parallel start relaxed. The list leaves out further states, from −8.7 up."]}}